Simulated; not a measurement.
{"formula": "CsU2O4F5", "space_group": "Cmcm", "property": "refractive index and optical absorption", "method": {"name": "r²SCAN by independent particles, moved to HSE06's gap, without excitons, local fields, phonons or spin–orbit coupling", "program": "dft", "known_error": "In our tests on 54 crystals with direct gaps over 1.2 eV, it missed the refractive index measured below the gap by 3% on average, while Abbe numbers were about a quarter too high, and absorption near the edge was often only half the measured."}, "notes": ["The onsets share the error of HSE06's gap.", "The remaining notes are on the crystal's structure and ground state.", "Where empty 5f levels set the gap, that in r²SCAN can be far narrower than a hybrid functional's, and we haven't tested it against measurement.", "With spin–orbit coupling a gap in r²SCAN is usually too narrow, so it needn't be nearer the real one than the gap without."], "caution": "Some of these results are doubtful; see the notes after them.", "values": {"refractive_index_at_long_wavelengths": 1.6, "electronic_permittivity": 2.57, "refractive_index_at_589_nm": 1.62, "refractive_index_at_589_nm_by_polarisation": {"along a": 1.56, "along b": 1.73, "along c": 1.55}, "birefringence_at_long_wavelengths": 0.18, "birefringence_at_589_nm": 0.183, "abbe_number": 54, "onset_of_direct_absorption_at_1_per_μm_eV": 5.23, "onset_above_band_gap_eV": 0.25, "onset_of_direct_absorption_at_10_per_μm_eV": 6.24, "direct_absorption_at_589_nm_per_μm": 0, "efficiency_of_an_ideal_solar_cell_0.5_μm_thick_by_direct_absorption_percent": 0.0}, "structure": {"cell": {"a": 12.151, "b": 12.198, "c": 12.395}, "sites": [["Cs", "8e", 0.2272, 0, 0], ["U", "8f", 0, 0.2786, 0.0707], ["U", "8g", 0.1788, 0.7235, 0.25], ["O", "8f", 0, 0.135, 0.0423], ["O", "8f", 0, 0.4214, 0.0965], ["O", "8g", 0.1337, 0.8617, 0.25], ["O", "8g", 0.228, 0.5859, 0.25], ["F", "4c", 0, 0.2361, 0.25], ["F", "4c", 0, 0.6672, 0.25], ["F", "16h", 0.1187, 0.3033, 0.5726], ["F", "16h", 0.1812, 0.2722, 0.133]], "relaxed_in": "r²SCAN", "starting_structure": "a measured one from the Crystallography Open Database"}, "ground_state": {"method": "r²SCAN", "program": "dft", "energy_above_hull_meV_per_atom": 0, "magnetic_order": "none"}, "notes_on_the_results": {"notes": ["Every transition is moved up by 2.18 eV, which makes the least direct gap 4.98 eV, as in HSE06. That is also its band gap.", "The transition across r²SCAN's least direct gap, at Γ, is forbidden or nearly so: its Kane energy 2|p|²/m is under 0.01 eV. No transition at that point up to 3.0 eV higher has a mean Kane energy of 1 eV.", "Some polarisation reaches 1 per μm at 5.21 eV, but from 5.69 to 5.95 eV none does, and only at 6.34 eV do they all. By axis, it is first reached at 5.21 eV along a, 6.34 eV along b and 5.22 eV along c. In between, the strongest absorption falls back to 0.09 per μm, at 5.90 eV.", "Up to 12 eV, the mean ε₂, smoothed by 0.1 eV, has peaks of 0.27 at 5.4 eV, 1.3 at 6.6 eV, 2.4 at 8.7 eV and 1.2 at 10.6 eV.", "With an empty 5f shell, the real absorption can begin far under HSE06's gap. UO₃'s begins about 1 eV under it (Wei et al., Chem. Sci. 16, 6744, 2025), and uranyl salts absorb from 2.5 eV (Skrodzki et al., Sci. Rep. 8, 11629, 2018), though our HSE06 gives UO₂F₂ a gap of 5.0 eV. If p, d or f levels of uranium form a band edge, spin–orbit coupling mixes them, which can brighten a weak or forbidden transition, though not one that parity forbids, and can shrink the spread between polarisations. r²SCAN misplaces the f levels of uranium, so the transitions from or to them are unreliable.", "Spin–orbit coupling, which is left out, narrows the least direct gap by 0.61 eV, and may move the onsets by as much.", "A weaker band lies below the main absorption, and the onset at 1 per μm may be either's.", "A uranyl group also absorbs light from about 2.5 eV (Skrodzki et al., 2018, Sci. Rep. 8, 11629), by an excitation within the group, which a band gap leaves out.", "The remaining notes are on the crystal's structure and ground state.", "The ground state's band edges weren't searched for again with spin–orbit coupling, so its gap with that may be too wide."]}, "run_times": {"this_property": ["HSE06 single point with band energies (48 atoms, 8 k-points, bands at 3 k-points): 4.0 min on 32 vCPUs (AMD EPYC).", "r²SCAN single point with independent-particle optics (48 atoms, 32 k-points, 466 bands, k·p interpolation between the k-points): 2.5 min on 16 vCPUs (AMD EPYC).", "r²SCAN single point with independent-particle optics (48 atoms, 32 k-points, 1 k-point for the optics, 180 empty bands): 74 s on 16 vCPUs (AMD EPYC).", "Together these used 3.1 vCPU-hours."]}}